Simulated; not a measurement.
{"material": "amorphous Fe₇₇P₁₆C₇", "nominal_atomic_percent": {"C": 7.0, "Fe": 77.0, "P": 16.0}, "how_its_cells_were_made": "The learned potential PET-OMat-S 1.0 cooled 4 melts of about 100 atoms (starting temperature 2300 to 2600 K) at 64 to 72 K/ps, with its pressure corrected to DFT's, to 45% of their starting temperature, and then to 300 K in a few ps. VASP, in r²SCAN at one k-point, with collinear spin from a ferromagnetic start, then relaxed each glass's atoms and volume at 0 K. So fast a quench leaves more disorder than a real glass has, and the composition may really crystallise or unmix.", "cell": "Number 2 of 4. One cell's values scatter about the glass's.", "atoms_in_the_cell": {"C": 7, "Fe": 77, "P": 16}, "structure": {"method": "A learned potential's quench, relaxed in r²SCAN by VASP.", "cubic_cell_side_angstrom": 10.455, "positions_angstrom": {"C": [[7.74, 7.82, 0.41], [5.29, 2.14, 4.66], [0.85, 5.45, 4.38], [2.96, 4.99, 10.44], [9.28, 2.77, 4.52], [0.6, 7.11, 1.85], [1.76, 9.18, 5.26]], "Fe": [[6.33, 8.58, 9.55], [5.93, 3.61, 5.85], [5.21, 3.65, 3.5], [4.74, 6.09, 6.56], [6.67, 5.87, 4.94], [1.14, 2.11, 9.41], [0.81, 8.98, 1.05], [3.41, 1.57, 4.07], [1.41, 1.41, 2.14], [1.66, 3.64, 1.07], [0.55, 7.27, 9.07], [2.0, 3.55, 7.51], [10.02, 8.13, 3.09], [4.19, 8.29, 7.66], [9.44, 5.95, 4.62], [3.63, 4.89, 1.84], [0.59, 1.54, 4.41], [9.01, 5.57, 8.94], [2.37, 5.35, 5.62], [5.8, 5.78, 2.37], [9.58, 6.98, 0.57], [8.78, 8.61, 9.16], [7.54, 2.04, 3.95], [7.79, 1.39, 1.27], [1.92, 6.59, 0.6], [1.91, 6.59, 3.2], [8.35, 8.09, 4.96], [5.61, 1.34, 2.81], [5.81, 0.39, 5.19], [0.34, 5.5, 7.16], [3.13, 5.7, 8.61], [6.87, 4.83, 7.8], [1.55, 9.19, 7.15], [5.59, 10.39, 0.93], [3.53, 8.89, 1.09], [6.89, 0.56, 9.36], [2.98, 0.63, 8.16], [8.45, 9.51, 0.94], [2.51, 8.52, 9.41], [10.34, 9.8, 5.29], [8.33, 3.89, 5.88], [1.82, 9.77, 3.48], [8.01, 4.37, 3.45], [9.85, 3.36, 7.99], [5.58, 2.45, 8.34], [4.58, 9.29, 3.45], [6.06, 8.1, 1.47], [9.19, 1.19, 9.03], [3.84, 2.53, 1.57], [5.19, 4.53, 10.12], [7.59, 3.32, 9.76], [9.1, 1.55, 6.11], [9.67, 0.09, 2.93], [0.94, 1.37, 7.04], [3.33, 3.12, 9.61], [2.05, 3.88, 3.47], [6.64, 3.59, 1.61], [0.67, 10.08, 9.39], [5.63, 8.47, 5.67], [5.39, 10.41, 7.48], [4.37, 6.76, 0.14], [0.23, 3.83, 5.31], [4.14, 1.96, 6.42], [2.6, 0.61, 0.13], [7.06, 7.55, 7.42], [8.05, 6.84, 2.48], [9.73, 7.83, 7.06], [9.82, 3.21, 0.19], [10.43, 5.27, 2.41], [9.79, 2.79, 2.57], [0.79, 7.45, 5.17], [1.01, 4.78, 9.5], [3.46, 10.11, 5.75], [7.09, 6.11, 10.36], [7.17, 9.83, 2.98], [7.73, 9.86, 7.1], [3.25, 7.79, 5.14]], "P": [[4.3, 4.04, 7.52], [2.15, 7.06, 7.16], [10.12, 0.83, 0.72], [5.62, 2.16, 0.12], [2.17, 2.71, 5.49], [3.92, 7.19, 2.41], [5.48, 6.51, 8.68], [6.38, 7.77, 3.69], [9.94, 10.09, 7.52], [8.46, 6.02, 6.61], [4.33, 5.35, 4.47], [4.38, 9.84, 9.49], [7.64, 2.4, 7.63], [8.11, 10.4, 4.9], [3.49, 0.37, 2.21], [8.53, 4.8, 1.1]]}}, "density": {"method": "The volume that VASP's r²SCAN gave after the learned potential's quench.", "known_error": "Against 31 measured amorphous metals it was 3% high on average, and its root-mean-square error in a change was 9%.", "g_per_cm3": 7.09}}